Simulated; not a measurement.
{"material": "amorphous Ho₂Mg₂O₅ on monolayer MoSe₂", "family": "amorphous insulators on monolayer channels", "design": {"channel": "MoSe2", "host": "Mg", "guest": "Ho", "share": 0.5, "nitrogen": 0}, "what": "one periodic stack of amorphous Ho₂Mg₂O₅ and monolayer MoSe₂, with two interfaces", "formula": "Ho30Mg30Mo12H8O79Se24", "method": "A stack is periodic, with one perfect trigonal prismatic sheet of 12 formula units between the two faces of a film of the insulator. The film was melted and quenched alone by the learned potential PET-MAD, with every mass set to 25 u, and four hydrogens on each face, which extra anions balance (two H₂O in an oxide). Restraints kept it within 21 Å, the anions apart, and each hydrogen on an anion near its face. That potential, with D3's dispersion, laid the sheet on the film and set the stack's height. Then r²SCAN+rVV10 relaxed its atoms for up to about eight steps at Γ, and r²SCAN at one other k-point lined up the sheet and the film's middle by the potentials at their atoms. The insulator's edges are medians over 6 cells of the glass alone, which PET-MAD quenched and r²SCAN relaxed. They are from PBE0 with 1/ε∞ of exact exchange, in one snapshot of PET-MAD's zero-point and 300 K vibrations. The sheet is cut from the 2H crystal, as r²SCAN+rVV10 relaxes that. Its edges are the free sheet's in HSE06, each moved as spin–orbit coupling moves r²SCAN's. The code is our DFT code, but for the crystal, the spin–orbit shifts and the glass's ε∞, which are VASP's.", "check_against_measurements": {"summary": "This method failed its check, against 20 barriers for holes by photoemission on MoS₂ and WS₂ of one or more layers. A change of insulator was 1.31 eV off (root mean square), where 0.5 was allowed and predicting no change gives 1.28. The values were 1.0 eV off, and the worst, one each of TiO₂ and ZnO, 2.5 eV. Three changes of channel on silica were 0.95 eV off, against 0.57. Six conduction edges by internal photoemission were from 0.4 eV too low to 1.4 eV too high. These figures are from before hydrogen was tethered to the anions in the melt. The channel's gap, which the barrier for electrons subtracts, is unchecked, as are the density, the permittivity and the bonds.", "properties": {}}, "known_limit": "Where our DFT code holds a lanthanide's 4f shell in the core, it uses pslibrary's PAW files with an added f projector. That projector was set by agreement with VASP, so a repeat in VASP isn't wholly independent.", "caveats": ["The barriers rest on the dipoles of the film's faces, which the potential and the assumed amount of hydrogen set, and the standard errors leave that out. The potential feels no long-range field, and nothing keeps a film unpolarised. So a stack's barriers are for the film's middle, between faces whose own can differ by 2 eV. An insulator that is grown on a sheet may meet it quite differently, and its screening of the sheet's gap isn't included.", "A stack has a gap if r²SCAN gives it over 0.3 eV at its one k-point. The others are averaged in, and the mean is unsound if they are the majority.", "The learned potential treated Ho as Y. DFT has Ho with its 4f shell in the core, so the edges leave out any 4f levels.", "By our own rule, a cell is partly crystallised if its cations' strongest Bragg peak is over half a perfect crystal's. Glassy ones have 0.15 to 0.4 of it, and some lie between.", "The hybrid's gaps of these glasses can miss those of real films by about 2 eV either way. Silica's is 9.9 eV against a measured 8.9 (Afanas'ev and Stesmans, 2000).", "The quick quench leaves defects in some films, such as molecules of water, or silicon with under four anions."], "this_stack": {"electron_barrier_ev": 3.368, "hole_barrier_ev": 0.564, "r2scan_gap_at_one_k_point_ev": 0.985}, "mean_of_all_stacks": {"electron_barrier_ev": 3.032, "hole_barrier_ev": 0.902, "percent_with_a_gap": 100.0}, "partly_crystallised": false, "strongest_bragg_peak_of_the_cations": 0.166, "closest_pair_across_without_hydrogen": {"atoms": "Se–Mg", "angstrom": 2.6}, "hydrogens_on_no_anion": 0, "oxygens_with_two_or_more_hydrogens": 0, "quench_ps": 14.1, "structure_from_learned_potential": {"lattice_angstrom": [[11.46, 0.0, 0.0], [-5.73, 9.924, 0.0], [0.0, 0.0, 25.515]], "sites_fractional": [["Mo", 0.1579, 0.6963, 0.0615], ["Se", 0.8271, 0.3646, 0.9953], ["Se", 0.8235, 0.3621, 0.1254], ["Mo", 0.3301, 0.031, 0.0602], ["Se", 0.9926, 0.6953, 0.9956], ["Se", 0.9914, 0.6969, 0.1261], ["Mo", 0.1592, 0.1994, 0.0604], ["Se", 0.8245, 0.8611, 0.9949], ["Se", 0.8255, 0.8638, 0.1247], ["Mo", 0.3255, 0.5291, 0.0623], ["Se", 0.9925, 0.1977, 0.9951], ["Se", 0.9903, 0.194, 0.1254], ["Mo", 0.4914, 0.8621, 0.0604], ["Se", 0.1579, 0.528, 0.998], ["Se", 0.1563, 0.5288, 0.1263], ["Mo", 0.4926, 0.364, 0.0608], ["Se", 0.1605, 0.0298, 0.9966], ["Se", 0.1607, 0.0304, 0.1219], ["Mo", 0.6595, 0.6963, 0.0608], ["Se", 0.3262, 0.3654, 0.996], ["Se", 0.3253, 0.3622, 0.1263], ["Mo", 0.8261, 0.0292, 0.0592], ["Se", 0.4911, 0.6944, 0.9965], ["Se", 0.4935, 0.6978, 0.1263], ["Mo", 0.6593, 0.1993, 0.0593], ["Se", 0.3245, 0.8615, 0.9962], ["Se", 0.3266, 0.8639, 0.1258], ["Mo", 0.8258, 0.5295, 0.0609], ["Se", 0.4925, 0.1991, 0.9951], ["Se", 0.4937, 0.1976, 0.1253], ["Mo", 0.9896, 0.8604, 0.0603], ["Se", 0.6594, 0.5299, 0.9956], ["Se", 0.6594, 0.5298, 0.1258], ["Mo", 0.9897, 0.3612, 0.0613], ["Se", 0.6577, 0.0289, 0.9948], ["Se", 0.6594, 0.0327, 0.1221], ["Ho", 0.7475, 0.4606, 0.3154], ["Mg", 0.4097, 0.167, 0.8417], ["O", 0.4451, 0.5666, 0.8043], ["O", 0.3607, 0.3606, 0.5995], ["Mg", 0.7591, 0.5657, 0.4397], ["O", 0.7021, 0.7699, 0.3024], ["Ho", 0.2343, 0.576, 0.4885], ["O", 0.8595, 0.4278, 0.3738], ["O", 0.8871, 0.6767, 0.3199], ["O", 0.302, 0.6864, 0.8902], ["Ho", 0.7926, 0.8266, 0.4852], ["O", 0.8917, 0.7787, 0.5508], ["O", 0.4488, 0.9141, 0.4992], ["O", 0.7839, 0.9126, 0.4092], ["Mg", 0.2929, 0.7556, 0.6358], ["O", 0.5898, 0.9988, 0.7207], ["Mg", 0.5072, 0.8113, 0.5406], ["Mg", 0.3443, 0.9561, 0.5515], ["Ho", 0.7234, 0.5226, 0.8154], ["O", 0.4, 0.213, 0.6885], ["O", 0.4663, 0.8859, 0.605], ["Mg", 0.7424, 0.049, 0.3879], ["Ho", 0.8406, 0.2304, 0.6892], ["Mg", 0.9878, 0.4031, 0.7885], ["Mg", 0.9806, 0.8724, 0.8474], ["O", 0.3151, 0.3489, 0.3306], ["O", 0.6764, 0.2807, 0.7008], ["Ho", 0.1657, 0.3777, 0.3903], ["O", 0.6496, 0.6177, 0.479], ["Ho", 0.2097, 0.2041, 0.5049], ["O", 0.562, 0.6267, 0.6446], ["O", 0.178, 0.1969, 0.4149], ["O", 0.313, 0.4197, 0.7087], ["O", 0.6693, 0.9278, 0.2334], ["O", 0.8718, 0.2184, 0.535], ["O", 0.7945, 0.4699, 0.4935], ["Ho", 0.9103, 0.5916, 0.5658], ["Mg", 0.1068, 0.9133, 0.4424], ["Mg", 0.0316, 0.7893, 0.2731], ["Ho", 0.0365, 0.6517, 0.379], ["O", 0.3008, 0.5514, 0.247], ["O", 0.8553, 0.2043, 0.7778], ["O", 0.9252, 0.2175, 0.4066], ["Mg", 0.4931, 0.6043, 0.7236], ["Ho", 0.2056, 0.2097, 0.6532], ["Mg", 0.3787, 0.5423, 0.6087], ["O", 0.9639, 0.8838, 0.2305], ["O", 0.9037, 0.5164, 0.8002], ["O", 0.5824, 0.2449, 0.2927], ["O", 0.4108, 0.1767, 0.3759], ["Mg", 0.3211, 0.8457, 0.8524], ["O", 0.2196, 0.9697, 0.2779], ["O", 0.5868, 0.3142, 0.8261], ["O", 0.801, 0.1165, 0.3117], ["Mg", 0.2108, 0.5252, 0.7018], ["Ho", 0.4913, 0.7224, 0.2642], ["O", 0.761, 0.0068, 0.8516], ["O", 0.6819, 0.4929, 0.5891], ["Ho", 0.5911, 0.3352, 0.5274], ["O", 0.0427, 0.5301, 0.5249], ["Mg", 0.2215, 0.3613, 0.2704], ["O", 0.7872, 0.7269, 0.8432], ["O", 0.927, 0.7421, 0.4259], ["O", 0.8075, 0.8837, 0.6428], ["O", 0.1713, 0.8254, 0.5903], ["Mg", 0.838, 0.7951, 0.3641], ["O", 0.4883, 0.8638, 0.8139], ["Mg", 0.3837, 0.8261, 0.7459], ["O", 0.445, 0.0369, 0.8795], ["Ho", 0.0404, 0.3892, 0.585], ["Mg", 0.1465, 0.0292, 0.2229], ["Mg", 0.1236, 0.5379, 0.269], ["Mg", 0.9078, 0.3057, 0.3335], ["Mg", 0.9768, 0.0701, 0.4143], ["O", 0.1022, 0.5237, 0.4204], ["O", 0.6464, 0.4935, 0.7333], ["Ho", 0.992, 0.1452, 0.8214], ["Ho", 0.8972, 0.0033, 0.2732], ["O", 0.2472, 0.0059, 0.4984], ["Mg", 0.2822, 0.5747, 0.8298], ["Mg", 0.1037, 0.8313, 0.662], ["Ho", 0.6242, 0.7761, 0.8213], ["O", 0.3554, 0.5118, 0.4304], ["Mg", 0.5364, 0.2801, 0.7495], ["O", 0.0099, 0.7483, 0.7344], ["Ho", 0.8893, 0.3536, 0.4647], ["O", 0.1518, 0.8637, 0.8327], ["O", 0.8935, 0.4329, 0.6232], ["O", 0.5046, 0.1471, 0.581], ["O", 0.7287, 0.0812, 0.6282], ["Ho", 0.4908, 0.0801, 0.6667], ["O", 0.1396, 0.3765, 0.8154], ["Ho", 0.5357, 0.4169, 0.651], ["Ho", 0.652, 0.087, 0.5461], ["O", 0.4288, 0.8538, 0.2873], ["O", 0.9891, 0.9797, 0.7828], ["Ho", 0.6101, 0.8628, 0.6648], ["Ho", 0.8869, 0.8445, 0.7152], ["Mg", 0.4641, 0.5247, 0.4935], ["Ho", 0.217, 0.12, 0.3351], ["O", 0.2191, 0.8741, 0.3917], ["Mg", 0.7501, 0.7012, 0.6087], ["O", 0.0137, 0.2258, 0.6444], ["Mg", 0.2813, 0.8652, 0.3183], ["O", 0.897, 0.6891, 0.6477], ["O", 0.0135, 0.4448, 0.715], ["O", 0.0107, 0.9992, 0.4806], ["O", 0.7031, 0.9154, 0.5383], ["Ho", 0.8684, 0.5212, 0.6983], ["O", 0.5657, 0.023, 0.3734], ["Ho", 0.5983, 0.0581, 0.2907], ["O", 0.1597, 0.3688, 0.5113], ["O", 0.6362, 0.1986, 0.4768], ["Ho", 0.4391, 0.0406, 0.4316], ["O", 0.3985, 0.7048, 0.6966], ["O", 0.1018, 0.9972, 0.685], ["O", 0.2177, 0.5583, 0.6237], ["Mg", 0.3022, 0.3718, 0.7842], ["Ho", 0.6211, 0.0784, 0.8012], ["Ho", 0.896, 0.0518, 0.588], ["O", 0.2272, 0.6744, 0.7851], ["O", 0.4296, 0.3354, 0.4846], ["O", 0.2733, 0.1962, 0.8049], ["O", 0.6709, 0.7855, 0.7408], ["Ho", 0.2112, 0.0057, 0.7582], ["O", 0.2906, 0.887, 0.6924], ["O", 0.9942, 0.9834, 0.3457], ["Mg", 0.0715, 0.6918, 0.793], ["O", 0.0077, 0.0305, 0.8894], ["O", 0.1104, 0.0944, 0.5794], ["O", 0.0929, 0.3872, 0.3131], ["O", 0.1227, 0.1647, 0.2573], ["Mg", 0.083, 0.9225, 0.5511], ["O", 0.4132, 0.6246, 0.5388], ["O", 0.6485, 0.501, 0.3768], ["O", 0.9034, 0.4244, 0.2618], ["Ho", 0.4443, 0.3783, 0.3972], ["O", 0.1269, 0.6915, 0.3], ["O", 0.4319, 0.0785, 0.7752], ["H", 0.8703, 0.3828, 0.2281], ["H", 0.5165, 0.2206, 0.3224], ["H", 0.6674, 0.9482, 0.1968], ["H", 0.74, 0.7251, 0.2822], ["H", 0.4743, 0.049, 0.9153], ["H", 0.7668, 0.0009, 0.8892], ["H", 0.0727, 0.0656, 0.9172], ["H", 0.2747, 0.6562, 0.9253]]}, "structure_after_r2scan": {"lattice_angstrom": [[11.46, 0.0, 0.0], [-5.73, 9.924, 0.0], [0.0, 0.0, 25.515]], "sites_fractional": [["Mo", 0.1426, 0.7184, 0.0624], ["Se", 0.8113, 0.386, 0.9959], ["Se", 0.8086, 0.3842, 0.1267], ["Mo", 0.3148, 0.0512, 0.0609], ["Se", 0.9771, 0.717, 0.9957], ["Se", 0.9758, 0.7185, 0.1273], ["Mo", 0.1442, 0.2213, 0.0612], ["Se", 0.8093, 0.8828, 0.9952], ["Se", 0.8127, 0.8857, 0.1265], ["Mo", 0.3112, 0.5515, 0.063], ["Se", 0.9774, 0.2188, 0.9956], ["Se", 0.9758, 0.216, 0.1271], ["Mo", 0.4751, 0.8824, 0.0615], ["Se", 0.1422, 0.5495, 0.9988], ["Se", 0.1417, 0.5504, 0.1277], ["Mo", 0.4756, 0.3843, 0.0618], ["Se", 0.1465, 0.0521, 0.9973], ["Se", 0.1456, 0.0517, 0.1231], ["Mo", 0.6443, 0.7195, 0.0622], ["Se", 0.3108, 0.3871, 0.9963], ["Se", 0.3099, 0.3843, 0.1277], ["Mo", 0.8119, 0.0507, 0.0604], ["Se", 0.4768, 0.7167, 0.9968], ["Se", 0.4777, 0.7186, 0.128], ["Mo", 0.6434, 0.2207, 0.0604], ["Se", 0.3089, 0.8817, 0.9963], ["Se", 0.3108, 0.8845, 0.1274], ["Mo", 0.8112, 0.5518, 0.0616], ["Se", 0.4769, 0.2202, 0.9955], ["Se", 0.4779, 0.2186, 0.1267], ["Mo", 0.9748, 0.882, 0.0607], ["Se", 0.6434, 0.552, 0.9968], ["Se", 0.6437, 0.5513, 0.127], ["Mo", 0.9745, 0.3823, 0.0622], ["Se", 0.6424, 0.0504, 0.996], ["Se", 0.6441, 0.054, 0.124], ["Ho", 0.7496, 0.4531, 0.3181], ["Mg", 0.4017, 0.1635, 0.8417], ["O", 0.4536, 0.573, 0.8026], ["O", 0.3662, 0.3526, 0.5973], ["Mg", 0.7599, 0.5569, 0.4412], ["O", 0.7036, 0.7687, 0.3016], ["Ho", 0.234, 0.5628, 0.4891], ["O", 0.8625, 0.4233, 0.3761], ["O", 0.883, 0.6688, 0.3205], ["O", 0.31, 0.6907, 0.8943], ["Ho", 0.8001, 0.8213, 0.4866], ["O", 0.8987, 0.766, 0.549], ["O", 0.4576, 0.9116, 0.4982], ["O", 0.7886, 0.9074, 0.4109], ["Mg", 0.3004, 0.7492, 0.6357], ["O", 0.5758, 0.9697, 0.7178], ["Mg", 0.5132, 0.8048, 0.5381], ["Mg", 0.3514, 0.9483, 0.5514], ["Ho", 0.7272, 0.5226, 0.8116], ["O", 0.4127, 0.2102, 0.687], ["O", 0.4739, 0.8788, 0.6036], ["Mg", 0.7457, 0.0437, 0.3903], ["Ho", 0.859, 0.2398, 0.685], ["Mg", 0.9956, 0.3982, 0.7874], ["Mg", 0.978, 0.8688, 0.8452], ["O", 0.3137, 0.3386, 0.3311], ["O", 0.6771, 0.2421, 0.7149], ["Ho", 0.166, 0.3687, 0.3914], ["O", 0.6547, 0.6155, 0.4792], ["Ho", 0.2141, 0.1959, 0.5051], ["O", 0.5653, 0.6232, 0.6427], ["O", 0.181, 0.1889, 0.4154], ["O", 0.3259, 0.4131, 0.7074], ["O", 0.6689, 0.9258, 0.2323], ["O", 0.8747, 0.2116, 0.5352], ["O", 0.7926, 0.4588, 0.4952], ["Ho", 0.9078, 0.5766, 0.5666], ["Mg", 0.1114, 0.905, 0.4437], ["Mg", 0.03, 0.7856, 0.2755], ["Ho", 0.0391, 0.6447, 0.3807], ["O", 0.3047, 0.5495, 0.2457], ["O", 0.8766, 0.1999, 0.7703], ["O", 0.9294, 0.2127, 0.4074], ["Mg", 0.4944, 0.6042, 0.7224], ["Ho", 0.213, 0.2014, 0.6516], ["Mg", 0.3833, 0.5346, 0.6047], ["O", 0.9635, 0.8773, 0.2291], ["O", 0.9059, 0.5081, 0.8007], ["O", 0.5885, 0.2395, 0.2927], ["O", 0.4086, 0.1656, 0.3756], ["Mg", 0.3275, 0.8498, 0.851], ["O", 0.2192, 0.9649, 0.2785], ["O", 0.5629, 0.3311, 0.826], ["O", 0.8037, 0.1099, 0.3128], ["Mg", 0.2171, 0.5111, 0.6969], ["Ho", 0.4953, 0.7227, 0.2638], ["O", 0.7823, 0.0099, 0.8436], ["O", 0.6845, 0.4818, 0.5902], ["Ho", 0.5913, 0.3234, 0.5289], ["O", 0.0404, 0.5174, 0.5245], ["Mg", 0.2223, 0.357, 0.2715], ["O", 0.7868, 0.7214, 0.8424], ["O", 0.9295, 0.7339, 0.4261], ["O", 0.8155, 0.8782, 0.6404], ["O", 0.1808, 0.8196, 0.5904], ["Mg", 0.8386, 0.7887, 0.3658], ["O", 0.5044, 0.8742, 0.817], ["Mg", 0.3895, 0.8208, 0.746], ["O", 0.4021, 0.0302, 0.8908], ["Ho", 0.0449, 0.3807, 0.5829], ["Mg", 0.1451, 0.0249, 0.2243], ["Mg", 0.126, 0.5352, 0.2707], ["Mg", 0.9113, 0.3007, 0.3352], ["Mg", 0.9805, 0.0635, 0.4155], ["O", 0.1057, 0.5164, 0.4208], ["O", 0.6676, 0.486, 0.7282], ["Ho", 0.013, 0.1442, 0.815], ["Ho", 0.8962, 0.9961, 0.2751], ["O", 0.2549, 0.0013, 0.4987], ["Mg", 0.2921, 0.5811, 0.8305], ["Mg", 0.1121, 0.8265, 0.6611], ["Ho", 0.6344, 0.7801, 0.8181], ["O", 0.3537, 0.4976, 0.4315], ["Mg", 0.5398, 0.273, 0.75], ["O", 0.014, 0.7405, 0.734], ["Ho", 0.8893, 0.3462, 0.4659], ["O", 0.1486, 0.863, 0.8322], ["O", 0.8936, 0.4173, 0.6261], ["O", 0.5124, 0.1388, 0.5815], ["O", 0.737, 0.0764, 0.6292], ["Ho", 0.496, 0.0724, 0.6665], ["O", 0.1518, 0.3818, 0.8149], ["Ho", 0.5369, 0.4157, 0.6508], ["Ho", 0.6574, 0.0794, 0.5469], ["O", 0.4315, 0.85, 0.2883], ["O", 0.9913, 0.9681, 0.7791], ["Ho", 0.6164, 0.855, 0.6611], ["Ho", 0.8925, 0.8376, 0.7125], ["Mg", 0.4698, 0.5177, 0.4924], ["Ho", 0.2177, 0.1149, 0.3359], ["O", 0.2205, 0.8642, 0.3932], ["Mg", 0.7568, 0.6949, 0.6073], ["O", 0.0272, 0.2256, 0.6427], ["Mg", 0.2824, 0.8603, 0.3194], ["O", 0.9048, 0.6826, 0.6464], ["O", 0.0286, 0.452, 0.7151], ["O", 0.0164, 0.9927, 0.4814], ["O", 0.7103, 0.9094, 0.539], ["Ho", 0.8798, 0.5238, 0.6998], ["O", 0.5699, 0.0192, 0.3747], ["Ho", 0.6013, 0.0535, 0.2936], ["O", 0.1612, 0.3585, 0.5124], ["O", 0.6399, 0.1909, 0.4778], ["Ho", 0.4443, 0.0368, 0.4334], ["O", 0.3953, 0.6943, 0.6956], ["O", 0.108, 0.9915, 0.6838], ["O", 0.2226, 0.5493, 0.6199], ["Mg", 0.314, 0.373, 0.785], ["Ho", 0.6401, 0.079, 0.7876], ["Ho", 0.9032, 0.0491, 0.5878], ["O", 0.2406, 0.692, 0.7914], ["O", 0.4342, 0.3262, 0.4844], ["O", 0.2539, 0.1838, 0.8039], ["O", 0.6769, 0.7795, 0.7379], ["Ho", 0.2114, 0.9949, 0.7579], ["O", 0.2974, 0.8865, 0.6926], ["O", 0.9948, 0.9756, 0.3449], ["Mg", 0.0737, 0.6881, 0.7949], ["O", 0.011, 0.0313, 0.888], ["O", 0.1158, 0.0876, 0.5792], ["O", 0.0976, 0.3859, 0.3146], ["O", 0.1174, 0.1592, 0.2572], ["Mg", 0.089, 0.9139, 0.5522], ["O", 0.417, 0.6183, 0.5362], ["O", 0.646, 0.4864, 0.3786], ["O", 0.9051, 0.4183, 0.2646], ["Ho", 0.4418, 0.3653, 0.398], ["O", 0.1258, 0.6871, 0.3013], ["O", 0.437, 0.077, 0.7792], ["H", 0.8687, 0.368, 0.2327], ["H", 0.5196, 0.2154, 0.321], ["H", 0.6689, 0.9617, 0.1982], ["H", 0.7388, 0.7159, 0.2853], ["H", 0.4819, 0.0556, 0.9111], ["H", 0.7917, 0.0029, 0.8809], ["H", 0.098, 0.0699, 0.9044], ["H", 0.2375, 0.6468, 0.919]]}, "definitions": "The barrier for holes is the channel's valence edge less the insulator's, and that for electrons is the insulator's conduction edge less the channel's. By our own rule, the glass's valence edge passes over one filled level for every 20 anions, which in oxides usually puts it 0.2 to 0.7 eV under the highest, and with nitrogen can put it further. Its conduction edge passes over up to as many empty levels that are spread over fewer than ten atoms.", "run_times": ["r²SCAN and HSE06 on the channel in our DFT code, 2 runs (3 to 12 atoms): 10 to 58 s each on 16 vCPUs (AMD EPYC).", "melt, quench and vibrations of the glass with PET-MAD, 6 runs (108 atoms): 974 to 2,386 s each on 4 vCPUs (AMD EPYC, Intel Xeon).", "r²SCAN relaxation of the glass in our DFT code, 6 runs (108 atoms): 104 to 237 s each on 16 vCPUs (AMD EPYC).", "levels of the glass in our DFT code, once with HSE06 and twice with dielectric-dependent PBE0, 6 runs (108 atoms): 249 to 486 s each on 16 vCPUs (AMD EPYC, Intel Xeon).", "melt and quench of the film with PET-MAD, 16 runs (147 atoms): 894 to 2,949 s each on 4 vCPUs (AMD EPYC, Intel Xeon).", "relaxation of the sheet on the film with PET-MAD and D3, 16 runs (183 atoms): 288 to 731 s each on 4 vCPUs (AMD EPYC, Intel Xeon).", "r²SCAN+rVV10 relaxation of the stack in our DFT code, 16 runs (183 atoms): 102 to 398 s each on 16 vCPUs (AMD EPYC, Intel Xeon)."]}